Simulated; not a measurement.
{"formula": "LaSc2Co9", "space_group": "R-3m", "property": "magnetic moments under pressure", "method": {"name": "r²SCAN, from cells of slightly less and more volume with the shape and atoms relaxed, at 0 K", "program": "dft", "known_error": "In our tests of r²SCAN on three strongly magnetic metals, the net moment's fall with pressure was within 12% of the measured one in two of them, but three times too small in YFe₂, and in 29 crystals whose d ln m/d ln V was 1 or more, another meta-GGA found no magnetic order in half, and typically differed by a factor of two in the rest."}, "notes": ["The remaining notes are on the crystal's structure and ground state.", "r²SCAN puts the magnetic metals Cr, Fe and Co too low in energy beside many of their compounds, so one that has been made can seem unstable, most of all where that element is among its competing phases.", "r²SCAN can give a metal moments that are too large, or that the real one lacks, and can choose the wrong order."], "caution": "Some of these results are doubtful; see the notes after them.", "structure": {"cell": {"a": 4.988, "c": 23.505}, "sites": [["La", "3a", 0, 0, 0], ["Sc", "6c", 0, 0, 0.1439], ["Co", "3b", 0, 0, 0.5], ["Co", "6c", 0, 0, 0.3294], ["Co", "18h", 0.1663, 0.8337, 0.2478]], "relaxed_in": "r²SCAN", "starting_structure": "a calculated one from the Alexandria database"}, "values": {"log_moment_slope_with_log_volume": 0.92, "hydrostatic_bulk_modulus_GPa": 127}, "ground_state": {"method": "r²SCAN", "program": "dft", "energy_above_hull_meV_per_atom": 40, "magnetic_order": "ferromagnetic"}, "notes_on_the_results": {"notes": ["With 2% less and more volume (steps of 0.02 in ln V), and the shape and atoms relaxed, in the same magnetic order, the pressure changes by +2.67 and −2.41 GPa, which is a bulk modulus of 127 GPa. Each 1% of volume changes a by 0.38% and c by 0.23%.", "The integral of the spin density's size, which is 1.57 μB per atom, changes by −1.83% when squeezed and by +1.85% when stretched, so d ln m/d ln V is 0.92. The net moment changes by −0.176 and +0.189 μB per formula unit.", "Its elastic constants didn't settle whether the structure is mechanically stable, and these results are for it with its symmetry kept."]}, "run_times": {"this_property": ["r²SCAN relaxation in a fixed cell, 5 runs (12 atoms, 500 k-points, spin-polarised): from 21 s (1 step) to 44 s (4 steps) on 16 vCPUs (AMD EPYC), summing to 2.5 min."]}}